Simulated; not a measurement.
{"formula": "Mg4MnSe5", "space_group": "I-4", "property": "Bader charges", "method": {"name": "r²SCAN+rVV10, with Bader's analysis of the density", "program": "our DFT code", "known_error": "In our tests on over 100 crystals, our DFT code's and VASP's mean charges of an element differed by 0.01 e in the median, and by about 0.3 e at most, in perchlorates, where our DFT code's match a calculation with all the electrons."}, "notes": ["Sites are numbered by element in the order of the structure's list, and are given only where an element's atoms differ by 0.05 e or more.", "A Bader charge is not an oxidation state: in a salt it's usually smaller, and in an alloy it also counts how the atoms share the space.", "Our own script averages the atoms' charges, and gives any maximum of the density on a bond between two like atoms of a non-metal or metalloid to those atoms.", "The remaining notes are on the crystal's structure and ground state.", "Without a U, the gap in r²SCAN+rVV10 of a compound with moments on an open d shell can be several times too narrow.", "r²SCAN+rVV10 can choose the wrong magnetic order, or give one to a crystal that really has none."], "caution": "The crystal's structure or ground state is in some doubt; see the notes after the results.", "structure": {"cell": {"a": 9.348, "c": 5.913}, "sites": [["Mg", "8g", 0.1002, 0.2994, 0.4993], ["Mn", "2a", 0, 0, 0], ["Se", "2c", 0, 0.5, 0.25], ["Se", "8g", 0.0988, 0.8013, 0.7525]], "relaxed_in": "r²SCAN+rVV10", "starting_structure": "a calculated one, made by putting other elements into a structure from the Materials Project or the Crystallography Open Database and relaxing it with the learned potential PET-OMat"}, "values": {"mean_charges_e": {"Mg": 1.65, "Mn": 1.14, "Se": -1.55}, "charges_of_unlike_sites_e": {"Se1": -1.65, "Se2": -1.52}, "mean_basin_volumes_Å3": {"Mg": 6.8, "Mn": 15.5, "Se": 43.1}}, "ground_state": {"method": "r²SCAN+rVV10", "program": "our DFT code", "energy_above_hull_meV_per_atom": 31, "magnetic_order": "antiferromagnetic", "kind_of_order_is_decided_in_this_method": false}, "notes_on_the_results": {"notes": ["The remaining notes are on the crystal's structure and ground state.", "The magnetic order is undecided, since the lowest states are too close to rank with confidence.", "The gap depends on the order: in r²SCAN+rVV10 and on the same k-points, another state, with a net moment of 5.0 μB per formula unit, has a gap that is 0.21 eV narrower."]}, "run_times": {"this_property": ["Our DFT code, r²SCAN+rVV10 single point with Bader charges (20 atoms, 96 k-points, spin-polarised): 1.7 min on 16 vCPUs (AMD EPYC)."]}}